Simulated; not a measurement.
{"material": "La2Ru3Ge5", "space_group": "Ibam (72)", "method": "Plane-wave PAW DFT in our DFT code, on a perfect, fully ordered crystal, which may really be disordered, or stable only at another pressure or temperature. The main method, r²SCAN, relaxed it at 0 K within its space group, and searched its primitive cell for a lower electronic or magnetic state. Its Fermi surface is in r²SCAN, PBEsol, LAK (the meta-GGA of Lebeda, Aschebrock and Kümmel), HSE06 and r²SCAN with spin–orbit coupling, all from that structure and any moments, with no further search. Spin–orbit coupling is left out unless it's named. The interpolated bands were cut into sheets at a row of energies, for a thermal mean at 295 K, and Chambers's formula was summed over the electrons' semiclassical orbits on them, without magnetic breakdown. Except in any section on phonons, the scattering isn't calculated. Every state is assumed to have either the same mean free path λ or the same relaxation time, whose size then cancels from the weak-field Hall coefficient. In r²SCAN, PBEsol, LAK, HSE06 and r²SCAN with spin–orbit coupling the sheets are the program's coarser ones, since the run with the usual ones failed. The Hall tensors for assumed scattering in r²SCAN, PBEsol, LAK, HSE06 and r²SCAN with spin–orbit coupling, at 295 K, and any bands' parts of them, come instead from further runs, in which our own code summed the weak-field limit of Chambers's formula over the sheets' triangles, with no orbits. Those sheets were cut at the usual accuracy.", "definitions": "The Hall tensor R is that of E = (R B) × J, and is negative for electrons. Its mean is a third of its trace. The Hall density is 1/|eR|, from that mean, and counts the carriers only for a single round pocket. ρλ is the resistivity times an equal path, and its mean is that of the mean conductivity. The Hall mobility is the size of the mean R over the mean resistivity, so in an anisotropic metal it mixes directions. It's left out where the anisotropy is extreme, or puts it above the mobility for every choice of axes. The ballistic conductance is per area of the named plane. x lies along a, y in the plane of a and b, and z at right angles to both.", "tests": "Our tests, as shares of a Hall tensor's largest component (or of 0.5e-10 m³/C, if that is more), for assumed scattering: in the main method, finer meshes and sheets moved about 4,000 metals' tensors at 0 K by a median 0.3%, about one in 100 by over 10%, and the worst by 56%. Our own sum over the triangles stands in for the orbits where the usual sheets failed, where ρλ differs over tenfold between directions, or where the tensors at 0 and 295 K lie very far apart. In PBEsol, VASP with BoltzTraP2 repeated 131 cells of up to 8 atoms within a median 2.5% for equal paths and 5% for equal times, though a tenth were over about 20% off, and the worst 73%. The finer settings moved the mean transverse magnetoresistance at 100 T nm by a median 0.3% of itself and up to 20%, where it's over 0.001%. HSE06's k-mesh is twice as coarse as the others', and neither it nor the phonons' meshes were tested.", "lab_check": "Our Hall coefficients missed their lab check, which was fixed beforehand for equal paths. In 15 nonmagnetic compounds at room temperature, two of them silicides and none an aluminide, the main method's differed from the measured ones by a median 59%, with one sign wrong, and 5 of 14 elements' signs were wrong too. For equal times the compounds' differed by 57%, with no sign wrong. With the phonons' own scattering they differed by 39%, with no sign wrong, in the 14 that gave a value. Most of the measurements are of films or were read off figures, and three doubtful ones were left out. Other studies of three of our worst misses, which we looked for only afterwards, differ from those used by up to tenfold and lie nearer to ours, so these figures may overstate our errors up to twofold.", "doubts": ["Some of these results are doubtful; see the notes after them."], "with_the_phonons'_scattering": "Its phonons weren't calculated, so its stability is unchecked too.", "Hall_coefficient_at_295_K_for_assumed_scattering_1e-10_m3_C": {"r²SCAN": {"equal_mean_free_paths": {"field along a": 7.28, "field along b": 60.0, "field along c": -2.08, "mean": 21.7}, "equal_relaxation_times": {"field along a": 14.0, "field along b": 45.7, "field along c": -0.649, "mean": 19.7}}, "PBEsol": {"equal_mean_free_paths": {"field along a": 4.27, "field along b": 51.1, "field along c": -2.15, "mean": 17.7}, "equal_relaxation_times": {"field along a": 9.52, "field along b": 41.6, "field along c": -1.55, "mean": 16.5}}, "LAK": {"equal_mean_free_paths": {"field along a": 10.0, "field along b": 58.2, "field along c": -4.28, "mean": 21.3}, "equal_relaxation_times": {"field along a": 18.8, "field along b": 44.7, "field along c": -2.43, "mean": 20.4}}, "HSE06": {"equal_mean_free_paths": {"field along a": 0.754, "field along b": 63.5, "field along c": -36.1, "mean": 9.38}, "equal_relaxation_times": {"field along a": 15.1, "field along b": 42.2, "field along c": -7.23, "mean": 16.7}}, "r²SCAN with spin–orbit coupling": {"equal_mean_free_paths": {"field along a": 6.52, "field along b": 63.5, "field along c": -1.07, "mean": 23.0}, "equal_relaxation_times": {"field along a": 8.94, "field along b": 48.6, "field along c": -0.626, "mean": 19.0}}}, "its_mean_for_equal_paths": {"sign": "All 5 methods with a value have it positive, though they share that assumption.", "range_across_methods_1e-10_m3_C": 13.6, "as_percent_of_their_mean_size": 73.0}, "from_that_mean": {"r²SCAN": {"sign": "as of holes", "Hall_density_1e22_per_cm3": 0.287, "Hall_density_per_atom": 0.0537, "Hall_mobility_for_each_nm_of_path_cm2_V_s": 2.84}, "PBEsol": {"sign": "as of holes", "Hall_density_1e22_per_cm3": 0.352, "Hall_density_per_atom": 0.0657, "Hall_mobility_for_each_nm_of_path_cm2_V_s": 2.44}, "LAK": {"sign": "as of holes", "Hall_density_1e22_per_cm3": 0.293, "Hall_density_per_atom": 0.0546, "Hall_mobility_for_each_nm_of_path_cm2_V_s": 2.69}, "HSE06": {"sign": "as of holes", "Hall_density_1e22_per_cm3": 0.666, "Hall_density_per_atom": 0.124, "Hall_mobility_for_each_nm_of_path_cm2_V_s": 1.05}, "r²SCAN with spin–orbit coupling": {"sign": "as of holes", "Hall_density_1e22_per_cm3": 0.272, "Hall_density_per_atom": 0.0507, "Hall_mobility_for_each_nm_of_path_cm2_V_s": 2.83}}, "by_band_in_r²SCAN_for_equal_paths": {"about": "The bands near the Fermi level, upwards in energy, but for those with next to no part. Two that a screw axis sticks together on a face of the zone count as one.", "bands": [{"percent_of_the_conductivity": 0.0, "part_of_the_mean_Hall_coefficient_1e-10_m3_C": 0.02}, {"percent_of_the_conductivity": 1.0, "part_of_the_mean_Hall_coefficient_1e-10_m3_C": 3.4}, {"percent_of_the_conductivity": 59.7, "part_of_the_mean_Hall_coefficient_1e-10_m3_C": 63.2}, {"percent_of_the_conductivity": 39.3, "part_of_the_mean_Hall_coefficient_1e-10_m3_C": -44.9}, {"percent_of_the_conductivity": 0.0, "part_of_the_mean_Hall_coefficient_1e-10_m3_C": -0.015}]}, "magnetoresistance": {"about": "The rise of the resistivity in a field, in % and to no finer than 0.001, for equal paths. It depends only on the field times the path. A mean is over fields and currents along x, y and z. These values have no lab check.", "transverse_mean": {"r²SCAN": {"100 T nm": 6.6, "1000 T nm": 160.0}, "PBEsol": {"100 T nm": 6.5, "1000 T nm": 160.0}, "LAK": {"100 T nm": 6.5, "1000 T nm": 160.0}, "HSE06": {"100 T nm": 7.3, "1000 T nm": 160.0}, "r²SCAN with spin–orbit coupling": {"100 T nm": 6.1, "1000 T nm": 160.0}}, "longitudinal_mean": {"r²SCAN": {"100 T nm": 2.8, "1000 T nm": 30.0}, "PBEsol": {"100 T nm": 2.8, "1000 T nm": 28.0}, "LAK": {"100 T nm": 2.9, "1000 T nm": 30.0}, "HSE06": {"100 T nm": 3.6, "1000 T nm": 34.0}, "r²SCAN with spin–orbit coupling": {"100 T nm": 2.4, "1000 T nm": 27.0}}, "in_r²SCAN_at_100_T_nm": {"field along x": {"current along x": 3.2, "current along y": 4.7, "current along z": 5.1}, "field along y": {"current along x": 13.0, "current along y": 3.7, "current along z": 8.6}, "field along z": {"current along x": 5.0, "current along y": 3.1, "current along z": 1.6}}}, "Fermi_surface": {"r²SCAN": {"rho_lambda_1e-16_ohm_m2": {"along a": 74.6, "along b": 135.0, "along c": 54.1, "mean": 76.4}, "mean_speed_1e5_m_s": 3.53, "ballistic_conductance_1e15_S_m2": {"(001)": 0.119, "(100)": 0.0928, "(010)": 0.0671, "(110)": 0.0872, "(101)": 0.118, "(011)": 0.112, "(111)": 0.112}}, "PBEsol": {"rho_lambda_1e-16_ohm_m2": {"along a": 69.7, "along b": 119.0, "along c": 53.9, "mean": 72.6}, "mean_speed_1e5_m_s": 3.21, "ballistic_conductance_1e15_S_m2": {"(001)": 0.121, "(100)": 0.0987, "(010)": 0.0746, "(110)": 0.0946, "(101)": 0.122, "(011)": 0.115, "(111)": 0.116}}, "LAK": {"rho_lambda_1e-16_ohm_m2": {"along a": 78.6, "along b": 155.0, "along c": 53.7, "mean": 79.3}, "mean_speed_1e5_m_s": 3.69, "ballistic_conductance_1e15_S_m2": {"(001)": 0.118, "(100)": 0.0883, "(010)": 0.0612, "(110)": 0.0817, "(101)": 0.116, "(011)": 0.11, "(111)": 0.11}}, "HSE06": {"rho_lambda_1e-16_ohm_m2": {"along a": 93.4, "along b": 224.0, "along c": 54.5, "mean": 89.5}, "mean_speed_1e5_m_s": 4.65, "ballistic_conductance_1e15_S_m2": {"(001)": 0.112, "(100)": 0.0747, "(010)": 0.0471, "(110)": 0.0678, "(101)": 0.108, "(011)": 0.103, "(111)": 0.102}}, "r²SCAN with spin–orbit coupling": {"rho_lambda_1e-16_ohm_m2": {"along a": 81.8, "along b": 142.0, "along c": 56.5, "mean": 81.1}, "mean_speed_1e5_m_s": 3.4, "ballistic_conductance_1e15_S_m2": {"(001)": 0.114, "(100)": 0.0858, "(010)": 0.0639, "(110)": 0.0811, "(101)": 0.112, "(011)": 0.106, "(111)": 0.106}}}, "at_0_K": {"Hall_coefficient_1e-10_m3_C": {"r²SCAN": {"equal_mean_free_paths": {"field along a": 28.6, "field along b": 128.0, "field along c": 16.7, "mean": 57.6}, "equal_relaxation_times": {"field along a": 29.9, "field along b": 81.0, "field along c": 9.83, "mean": 40.3}}, "PBEsol": {"equal_mean_free_paths": {"field along a": 29.1, "field along b": 129.0, "field along c": 15.4, "mean": 57.8}, "equal_relaxation_times": {"field along a": 26.9, "field along b": 89.5, "field along c": 10.1, "mean": 42.2}}, "LAK": {"equal_mean_free_paths": {"field along a": 31.5, "field along b": 131.0, "field along c": 14.5, "mean": 58.9}, "equal_relaxation_times": {"field along a": 34.7, "field along b": 82.3, "field along c": 6.29, "mean": 41.1}}, "HSE06": {"equal_mean_free_paths": {"field along a": 22.9, "field along b": 142.0, "field along c": -21.0, "mean": 47.9}, "equal_relaxation_times": {"field along a": 35.5, "field along b": 83.2, "field along c": 8.01, "mean": 42.2}}, "r²SCAN with spin–orbit coupling": {"equal_mean_free_paths": {"field along a": 31.4, "field along b": 149.0, "field along c": 21.4, "mean": 67.2}, "equal_relaxation_times": {"field along a": 27.8, "field along b": 93.8, "field along c": 13.6, "mean": 45.1}}}, "largest_change_of_a_component_with_finer_meshes_and_sheets_in_r²SCAN": {"equal_mean_free_paths": {"1e-10_m3_C": 0.16, "percent_of_the_largest_component": 0.1}, "equal_relaxation_times": {"1e-10_m3_C": 0.081, "percent_of_the_largest_component": 0.1}}}, "copper_calculated_likewise": {"Hall_coefficient_at_295_K_1e-10_m3_C": {"with_the_phonons'_scattering": {"r²SCAN": -0.399, "PBEsol": -0.389, "RPBE": -0.477}, "equal_mean_free_paths": {"r²SCAN": -0.357, "PBEsol": -0.358, "LAK": -0.35, "HSE06": -0.375}, "equal_relaxation_times": {"r²SCAN": -0.452, "PBEsol": -0.453, "LAK": -0.444, "HSE06": -0.472}}, "transverse_magnetoresistance_at_100_T_nm_percent": {"r²SCAN": 0.027, "PBEsol": 0.027, "LAK": 0.027, "HSE06": 0.028}}, "structure_in_r²SCAN": {"conventional_cell": {"lengths_A": [10.0312, 12.5547, 5.9303], "angles_deg": [90.0, 90.0, 90.0]}, "primitive_vectors_A": [[-5.0156, 6.2773, 2.9651], [5.0156, -6.2773, 2.9651], [5.0156, 6.2773, -2.9651]], "fractional_sites": [["La", 0.3644, 0.2309, 0.5953], ["La", 0.6356, 0.7691, 0.4047], ["La", 0.8644, 0.2691, 0.1335], ["La", 0.1356, 0.7309, 0.8665], ["Ru", 0.25, 0.25, 0.0], ["Ru", 0.75, 0.75, 0.0], ["Ru", 0.6451, 0.0946, 0.7397], ["Ru", 0.3549, 0.9054, 0.2603], ["Ru", 0.1451, 0.4054, 0.5504], ["Ru", 0.8549, 0.5946, 0.4496], ["Ge", 0.25, 0.75, 0.5], ["Ge", 0.75, 0.25, 0.5], ["Ge", 0.4617, 0.25, 0.2117], ["Ge", 0.0383, 0.25, 0.7883], ["Ge", 0.5383, 0.75, 0.7883], ["Ge", 0.9617, 0.75, 0.2117], ["Ge", 0.0926, 0.1669, 0.2595], ["Ge", 0.9074, 0.8331, 0.7405], ["Ge", 0.5926, 0.3331, 0.9257], ["Ge", 0.4074, 0.6669, 0.0743]]}, "notes_on_the_results": {"doubts": ["In r²SCAN its bands' parts of the mean Hall coefficient for equal paths nearly cancel, so unequal scattering could change even its sign.", "In r²SCAN its ρλ differs 2.5-fold between directions, so a polycrystal's Hall coefficient can lie far from this mean."]}, "run_times": ["relaxation of the crystal in our DFT code, with no result as it ran out of memory: 975 s on 32 vCPUs (AMD EPYC).", "r²SCAN relaxation of the crystal, with a search for lower electronic states, in our DFT code (20 atoms): 164 s on one H100.", "r²SCAN Fermi sheets at 295 K, with their orbits in a magnetic field, in our DFT code, in which at least one calculation stopped for want of memory: 376 s on 16 vCPUs (Intel Xeon).", "r²SCAN Fermi sheets at 295 K, with their orbits in a magnetic field, in our DFT code (20 atoms): 263 s on 16 vCPUs (AMD EPYC).", "r²SCAN Fermi sheets at 0 K, with their orbits in a magnetic field, in our DFT code, 2 runs (20 atoms): 329 to 431 s each on 16 vCPUs (Intel Xeon).", "PBEsol Fermi sheets at 295 K, with their orbits in a magnetic field, in our DFT code, in which at least one calculation stopped for want of memory: 405 s on 16 vCPUs (Intel Xeon).", "PBEsol Fermi sheets at 295 K, with their orbits in a magnetic field, in our DFT code (20 atoms): 490 s on 16 vCPUs (Intel Xeon).", "PBEsol Fermi sheets at 0 K, with their orbits in a magnetic field, in our DFT code (20 atoms): 178 s on 16 vCPUs (AMD EPYC 9755).", "LAK Fermi sheets at 295 K, with their orbits in a magnetic field, in our DFT code, in which at least one calculation stopped for want of memory: 314 s on 16 vCPUs (AMD EPYC).", "LAK Fermi sheets at 295 K, with their orbits in a magnetic field, in our DFT code (20 atoms): 270 s on 16 vCPUs (Intel Xeon).", "LAK Fermi sheets at 0 K, with their orbits in a magnetic field, in our DFT code (20 atoms): 218 s on 16 vCPUs (Intel Xeon).", "HSE06 Fermi sheets at 295 K, with their orbits in a magnetic field, in our DFT code, in which at least one calculation stopped for want of memory: 937 s on 16 vCPUs (Intel Xeon).", "HSE06 Fermi sheets at 295 K, with their orbits in a magnetic field, in our DFT code (20 atoms): 234 s on 16 vCPUs (AMD EPYC).", "HSE06 Fermi sheets at 0 K, with their orbits in a magnetic field, in our DFT code (20 atoms): 1,812 s on 16 vCPUs (Intel Xeon).", "r²SCAN with spin–orbit coupling Fermi sheets at 295 K, with their orbits in a magnetic field, in our DFT code, in which at least one calculation stopped for want of memory, 2 runs: 292 to 629 s each on 16 vCPUs (AMD EPYC, Intel Xeon).", "r²SCAN with spin–orbit coupling Fermi sheets at 295 K, with their orbits in a magnetic field, in our DFT code (20 atoms): 258 s on 32 vCPUs (AMD EPYC).", "r²SCAN with spin–orbit coupling Fermi sheets at 0 K, with their orbits in a magnetic field, in our DFT code, in which at least one calculation stopped for want of memory: 494 s on 16 vCPUs (Intel Xeon).", "r²SCAN with spin–orbit coupling Fermi sheets at 0 K, with their orbits in a magnetic field, in our DFT code (20 atoms): 528 s on 32 vCPUs (Intel Xeon).", "r²SCAN Fermi sheets at 295 K, for the sum over their triangles, in our DFT code (20 atoms): 611 s on 16 vCPUs (AMD EPYC).", "PBEsol Fermi sheets at 295 K, for the sum over their triangles, in our DFT code (20 atoms): 1,204 s on 16 vCPUs (Intel Xeon).", "LAK Fermi sheets at 295 K, for the sum over their triangles, in our DFT code (20 atoms): 860 s on 16 vCPUs (AMD EPYC).", "HSE06 Fermi sheets at 295 K, for the sum over their triangles, in our DFT code (20 atoms): 3,133 s on 16 vCPUs (Intel Xeon).", "r²SCAN with spin–orbit coupling Fermi sheets at 295 K, for the sum over their triangles, in our DFT code, in which at least one calculation stopped for want of memory: 587 s on 16 vCPUs (Intel Xeon).", "r²SCAN with spin–orbit coupling Fermi sheets at 295 K, for the sum over their triangles, in our DFT code, in which at least one calculation stopped for want of memory (20 atoms): 713 s on 32 vCPUs (Intel Xeon).", "r²SCAN with spin–orbit coupling Fermi sheets at 295 K, for the sum over their triangles, in our DFT code (20 atoms): 2,852 s on 32 vCPUs (Intel Xeon)."]}